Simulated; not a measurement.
{"series": "A surface atom desorbs with its end groups (the surface: bare GaP(110); the earlier steps: 3 × X₂ on one Ga; what leaves with it: X₃; the atom: Ga)", "what_changes": "the halogen X", "about": "These values are gathered from the members' own records, and the series may have further members that aren't given here. A pair of members is compared in the methods that have both. The methods disagree on it if two put it in opposite orders, each by more than any stated margin, and it's otherwise too close to tell if one is within that margin. Signs are counted likewise. A percentage is null where the mean size is within the margin. Agreement between methods doesn't show that they're right.", "quantities": [{"quantity": "the largest rise on the whole way from the reactants to the products, any desorption included, in eV", "methods_and_checks": ["Plane-wave PAW DFT on slabs in the DFT code, with no zero-point terms. A learned potential proposed the structures, r²SCAN+rVV10 converged them, and any other method is a single point on those. This sort of step hasn't been checked against measurements. Where 17 saddles from the same search were set against experiments, mostly for small molecules on silicon and metals, r²SCAN+rVV10's energy from the gas was off by 0.38 eV on average (70% of their mean size), and too low in 16. RPBE has no dispersion term, so can put a state that dispersion binds, as it does a large adsorbed molecule, far too high. The methods' agreement is therefore also counted without it."], "members": [{"member": "F", "r²SCAN+rVV10": 1.98, "HSE06-D3(BJ)": 1.91, "rev-vdW-DF2": 1.62, "RPBE": 0.91, "ωB97M-V": 1.86}, {"member": "Cl", "note": "No saddle was found.", "r²SCAN+rVV10": 1.26, "HSE06-D3(BJ)": 1.47, "rev-vdW-DF2": 1.03, "RPBE": 0.0, "ωB97M-V": 1.26}, {"member": "Br", "note": "No saddle was found.", "r²SCAN+rVV10": 1.14, "HSE06-D3(BJ)": 1.48, "rev-vdW-DF2": 0.92, "RPBE": 0.0, "ωB97M-V": 1.16}], "agreement": {"margin": 0.03, "all methods but RPBE": {"on_each_member's_sign": {"agree": 3, "disagree": 0}, "on_each_pair's_order": {"agree": 2, "disagree": 0, "too_close_to_tell": 1}}, "all methods": {"on_each_member's_sign": {"agree": 1, "disagree": 0, "too_close_to_tell": 2}, "on_each_pair's_order": {"agree": 2, "disagree": 0, "too_close_to_tell": 1}}, "HSE06-D3(BJ) against r²SCAN+rVV10": {"on_each_member's_sign": {"agree": 3, "disagree": 0}, "on_each_pair's_order": {"agree": 2, "disagree": 0, "too_close_to_tell": 1}, "mean_difference": 0.16, "mean_absolute_difference_as_percent_of_the_mean_size": 14.2, "mean_absolute_difference_in_changes_between_members_as_percent_of_their_mean_size": 48.8}, "rev-vdW-DF2 against r²SCAN+rVV10": {"on_each_member's_sign": {"agree": 3, "disagree": 0}, "on_each_pair's_order": {"agree": 3, "disagree": 0}, "mean_difference": -0.27, "mean_absolute_difference_as_percent_of_the_mean_size": 18.5, "mean_absolute_difference_in_changes_between_members_as_percent_of_their_mean_size": 16.7}, "ωB97M-V against r²SCAN+rVV10": {"on_each_member's_sign": {"agree": 3, "disagree": 0}, "on_each_pair's_order": {"agree": 3, "disagree": 0}, "mean_difference": -0.0333, "mean_absolute_difference_as_percent_of_the_mean_size": 3.2, "mean_absolute_difference_in_changes_between_members_as_percent_of_their_mean_size": 16.7}, "RPBE against r²SCAN+rVV10": {"on_each_member's_sign": {"agree": 1, "disagree": 0, "too_close_to_tell": 2}, "on_each_pair's_order": {"agree": 2, "disagree": 0, "too_close_to_tell": 1}, "mean_difference": -1.16, "mean_absolute_difference_as_percent_of_the_mean_size": 79.2, "mean_absolute_difference_in_changes_between_members_as_percent_of_their_mean_size": 22.6}}}, {"quantity": "the reaction energy, in eV", "methods_and_checks": ["Plane-wave PAW DFT on slabs in the DFT code, with no zero-point terms. A learned potential proposed the structures, r²SCAN+rVV10 converged them, and any other method is a single point on those. This sort of step hasn't been checked against measurements. Where 17 saddles from the same search were set against experiments, mostly for small molecules on silicon and metals, r²SCAN+rVV10's energy from the gas was off by 0.38 eV on average (70% of their mean size), and too low in 16. RPBE has no dispersion term, so can put a state that dispersion binds, as it does a large adsorbed molecule, far too high. The methods' agreement is therefore also counted without it."], "members": [{"member": "F", "r²SCAN+rVV10": 1.95, "HSE06-D3(BJ)": 1.86, "rev-vdW-DF2": 1.56, "RPBE": 0.83, "ωB97M-V": 1.81}, {"member": "Cl", "r²SCAN+rVV10": 1.26, "HSE06-D3(BJ)": 1.47, "rev-vdW-DF2": 1.03, "RPBE": -0.1, "ωB97M-V": 1.26}, {"member": "Br", "r²SCAN+rVV10": 1.14, "HSE06-D3(BJ)": 1.48, "rev-vdW-DF2": 0.92, "RPBE": -0.34, "ωB97M-V": 1.16}], "agreement": {"margin": 0.03, "all methods but RPBE": {"on_each_member's_sign": {"agree": 3, "disagree": 0}, "on_each_pair's_order": {"agree": 2, "disagree": 0, "too_close_to_tell": 1}}, "all methods": {"on_each_member's_sign": {"agree": 1, "disagree": 2}, "on_each_pair's_order": {"agree": 2, "disagree": 0, "too_close_to_tell": 1}}, "HSE06-D3(BJ) against r²SCAN+rVV10": {"on_each_member's_sign": {"agree": 3, "disagree": 0}, "on_each_pair's_order": {"agree": 2, "disagree": 0, "too_close_to_tell": 1}, "mean_difference": 0.153, "mean_absolute_difference_as_percent_of_the_mean_size": 14.7, "mean_absolute_difference_in_changes_between_members_as_percent_of_their_mean_size": 53.1}, "rev-vdW-DF2 against r²SCAN+rVV10": {"on_each_member's_sign": {"agree": 3, "disagree": 0}, "on_each_pair's_order": {"agree": 3, "disagree": 0}, "mean_difference": -0.28, "mean_absolute_difference_as_percent_of_the_mean_size": 19.3, "mean_absolute_difference_in_changes_between_members_as_percent_of_their_mean_size": 21.0}, "ωB97M-V against r²SCAN+rVV10": {"on_each_member's_sign": {"agree": 3, "disagree": 0}, "on_each_pair's_order": {"agree": 3, "disagree": 0}, "mean_difference": -0.04, "mean_absolute_difference_as_percent_of_the_mean_size": 3.7, "mean_absolute_difference_in_changes_between_members_as_percent_of_their_mean_size": 19.8}, "RPBE against r²SCAN+rVV10": {"on_each_member's_sign": {"agree": 1, "disagree": 2}, "on_each_pair's_order": {"agree": 3, "disagree": 0}, "mean_difference": -1.32, "mean_absolute_difference_as_percent_of_the_mean_size": 91.0, "mean_absolute_difference_in_changes_between_members_as_percent_of_their_mean_size": 44.4}}}]}